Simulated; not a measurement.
{"formula": "LaFeNi3Cu", "space_group": "P-6m2", "property": "magnetocrystalline anisotropy and orbital moments", "method": {"name": "r²SCAN with spin–orbit coupling, in the projected form, by second variation, summed by tetrahedra", "program": "dft", "known_error": "On 20 ferromagnetic metals in our tests, given their measured structures and orders, it had the measured easy direction for 16 and the anisotropy constant within a factor of two for 10, but another order can reverse its sign. r²SCAN has no unique form for spins that can tilt. On 60 random magnets with small cells, in the DFT code but with smearing, older PAW data and coarser k-meshes, the spin–orbit part in its multicollinear form, which we trust less, differed from the projected form's by a median of 21%, and had the other sign for 6. In the projected form, second variation came within 10% of self-consistent runs for 56 of the 58 of those that had both."}, "notes": ["The anisotropy is for 0 K, and includes the dipolar energy. We haven't tested the orbital moments against measurements.", "The remaining notes are on the crystal's structure and ground state.", "r²SCAN puts the magnetic metals Cr, Fe and Co too low in energy beside many of their compounds, so one that has been made can seem unstable, most of all where that element is among its competing phases.", "r²SCAN can give a metal moments that are too large, or that the real one lacks, and can choose the wrong order."], "structure": {"cell": {"a": 5.113, "c": 3.887}, "sites": [["La", "1a", 0, 0, 0], ["Fe", "1c", "1/3", "2/3", 0], ["Ni", "3k", 0.4997, 0.5003, 0.5], ["Cu", "1e", "2/3", "1/3", 0]], "relaxed_in": "r²SCAN", "starting_structure": "a calculated one from the Materials Project"}, "values": {"anisotropy_constant_MJ_per_m3": -1.79, "anisotropy_energy_meV_per_magnetic_atom": -0.99, "easy_plane_at_right_angles_to": "c", "direction_is_clear_of_the_k_point_error": true, "field_that_turns_it_out_of_the_plane_T": 9.0, "spin_magnetisation_T": 0.5, "orbital_moments_μB": {"spins along c": {"La": -0.01, "Fe": 0.039, "Ni": 0.031}, "spins along a": {"La": -0.006, "Fe": 0.055, "Ni": 0.036}}}, "ground_state": {"method": "r²SCAN", "program": "dft", "energy_above_hull_meV_per_atom": 53, "magnetic_order": "ferromagnetic"}, "notes_on_the_results": {"notes": ["Spin–orbit coupling is added to the collinear state by second variation. In r²SCAN the spin moments within atomic spheres are La −0.11, Fe 2.95, Ni 0.48 μB. The magnetic atoms are taken to be those of Fe.", "The spins lie in the plane at right angles to c. Along c they cost 0.99 meV per magnetic atom more, so K = −1.79 MJ/m³, to within about 0.05 from the k-points and how they are summed.", "In meV per magnetic atom, the energy along a less that along c is made of −1.03 from spin–orbit coupling in second variation with smearing, +0.00 from removing the smearing and +0.04 from the dipolar fields between the atoms (without a sample's shape). Half the change in each element's spin–orbit energy is La −0.17, Fe −0.50, Ni −0.34, Cu −0.01. That splits what two elements cause together equally between them, and would add up to the first part if second order were exact.", "Orbital moments are means over a site's atoms, projected on orthogonalised (Löwdin) atomic orbitals, in second variation, and positive where parallel to the atom's spin.", "As a magnet it has no easy axis, and so no magnetic hardness.", "The dipolar part is summed over the spin density of the run without spin–orbit coupling. It leaves out each atom's field on itself, taking an atom to be all the points that lie nearest to it.", "In its projected form, r²SCAN sees the spin density only along the direction that is being tested, so a tilt of the spins away from that direction has no exchange field.", "The finest k-mesh has 5,120 points. The directions' energies are summed on it by tetrahedra, which have no smearing but converge more slowly with the k-mesh. The density, the spin and orbital moments and the elements' shares have a Gaussian smearing of 0.1 eV. The PAW data and the cutoff, of 561 eV, are the defaults of the DFT code."]}, "run_times": {"this_property": ["r²SCAN single point (6 atoms, 640 k-points, spin-polarised): 32 s on 4 vCPUs (Intel Xeon).", "NumPy and SciPy, dipolar sum over the spin density: 4 s on 4 vCPUs (Intel Xeon).", "r²SCAN single point with force-theorem magnetic anisotropy, continued from the converged state (6 atoms, 640 k-points, 5,120-point k-mesh for the non-self-consistent bands, spin-polarised): 3.4 min on 4 vCPUs (Intel Xeon).", "Together these used 16 vCPU-minutes."]}}